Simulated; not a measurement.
{"formula": "SrUO2N", "space_group": "I4/mcm", "property": "altermagnetism and spin splitting", "method": {"name": "r²SCAN", "program": "dft", "known_error": "Its classing of a given order agreed with a second analysis for all 137 antiferromagnets in our tests, and r²SCAN overstated the largest splitting by 40% in the one metal that we set against photoemission (Yang et al., arXiv:2405.12575)."}, "notes": ["The splittings leave out spin–orbit coupling, and are between each band and the same band of the other spin at its k-point. A mean splitting is over a mesh of 1,009 k-points that is skewed to keep off the planes where symmetry allows no splitting. Bands are paired in order of energy, which understates a splitting where they cross.", "The remaining notes are on the crystal's structure and ground state.", "A partly filled 5f shell has several states in r²SCAN, and a calculation can end in one that is up to 0.1 eV per atom above the lowest, with another gap and another ranking of the magnetic orders.", "The moments on uranium are the spins alone, without the orbital moment, which opposes the spin and is usually as large or larger. The real moments on uranium, and their order, may be quite different, or they may vanish.", "r²SCAN puts the filled 5f levels of uranium too high and the empty ones too low, so the real gap may be much wider than r²SCAN's, as it was by 1.5 to 2 eV in our tests of three dioxides.", "With spin–orbit coupling a gap in r²SCAN is usually too narrow, so it needn't be nearer the real one than the gap without.", "r²SCAN can choose the wrong magnetic order, or give one to a crystal that really has none."], "values": {"is_altermagnet": true, "largest_spin_moment_within_a_sphere_μB": 0.94, "wave_type": "g", "mean_splitting_in_the_top_1_eV_of_filled_states_eV": 0.001, "mean_splitting_in_the_bottom_1_eV_of_empty_states_eV": 0.016, "largest_splitting_in_those_filled_states_eV": 0.005, "is_clearly_below_other_sorts_of_order": true, "best_other_order_less_best_altermagnet_meV_per_magnetic_atom": 2.0}, "structure": {"cell": {"a": 6.018, "c": 8.555}, "sites": [["Sr", "4b", 0, 0.5, 0.25], ["U", "4c", 0, 0, 0], ["O", "8h", 0.1764, 0.6764, 0], ["N", "4a", 0, 0, 0.25]], "relaxed_in": "r²SCAN", "starting_structure": "a calculated one from the Alexandria database"}, "ground_state": {"method": "r²SCAN", "program": "dft", "energy_above_hull_meV_per_atom": 0, "magnetic_order": "antiferromagnetic"}, "notes_on_the_results": {"notes": ["In the calculated order, spins are opposed in all of the U–U pairs at 4.26 Å and in all at 4.28 Å. The real crystal's pattern can be another.", "It is an altermagnet, of g-wave type. No translation or inversion takes one spin's atoms to the other's, but a twofold rotation does. So the two spins' bands are split, with a sign that changes across four surfaces through Γ. Of the orders that were searched, the best that isn't an altermagnet lies 2 meV per U higher. That compares the best order of each sort on the structure and k-points of the search's rougher runs, and so leaves out what each gains by relaxing. An order that alternates from cell to cell is no altermagnet. For each of the 3 distinct ways to double the cell, the one that is most like this order was also run, with no atom moved from this order's own relaxed structure. The lowest of those, which alternates across the (110) planes, lies 2 meV per U higher. The energy that is given for the best other order counts the lowest of the doubled cells too."]}, "run_times": {"this_property": ["r²SCAN single point with band energies (10 atoms, 6×6×6 k-mesh, bands at 504 k-points, spin-polarised): 30 s on 16 vCPUs (Intel Xeon).", "r²SCAN single point, 3 runs (spin-polarised): from 20 s (10 atoms, 128 k-points) to 56 s (20 atoms, 64 k-points) on 4 vCPUs (Intel Xeon), summing to 1.8 min.", "r²SCAN single point (20 atoms, 64 k-points, spin-polarised): 49 s on 16 vCPUs (Intel Xeon).", "Together these used 28 vCPU-minutes."]}}